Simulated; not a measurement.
{"formula": "MnPd4Ag3", "space_group": "I4/mmm", "property": "optical response and colour of a metal", "method": {"name": "r²SCAN", "program": "dft", "known_error": "In our tests on 21 metals, its reflectance near 633 nm missed the measured one by 4 percentage points in the median, but by 19 to 28 in copper, TiN and AuAl₂, and in an earlier test by 38 in VN."}, "notes": ["The spectrum is that of independent particles, without local fields or spin–orbit coupling. The free electrons' damping isn't calculated, but taken as 0.1 eV. The transitions between bands are smeared by 0.1 eV, and their lifetimes, which would smooth peaks and dips, are left out.", "A reflectance is a flat surface's at normal incidence, and the colour is that of its mirror reflection in daylight. They and ε are means over polarisations. The film is free-standing and has that mean ε, and the sunlight is AM1.5G. The sphere is far smaller than the wavelength, and a value for a range is a mean over photon energy.", "r²SCAN puts the filled d bands of Ag too high, so any transitions from them begin too low, in a true metal by some tenths of an eV. These are the figures of the magnetic order that is given, and can change much with that order. The plasma energy and colour can be far off if the moments are false.", "The lowest plasmon is taken as the first energy at which ε₁ rises through zero with an ε₂ under 2, or under 5 if that zero is sharp.", "The remaining notes are on the crystal's structure and ground state.", "r²SCAN can give a metal moments that are too large, or that the real one lacks, and can choose the wrong order."], "values": {"unscreened_plasma_energy_of_free_electrons_eV": 5.75, "polarisation_of_plasmon_and_onset": "none, as they are those of the mean ε", "lowest_plasmon_eV": null, "interband_onset_eV": null, "reflectance_percent": {"450 nm": 55, "550 nm": 58, "633 nm": 57, "650 nm": 57}, "permittivity_at_633_nm": {"ε1": -3.9, "ε2": 20}, "interband_ε2": {"0.5 eV": 28, "0.75 eV": 31, "1 eV": 23, "1.25 eV": 20, "1.5 eV": 20, "2 eV": 19, "3 eV": 12, "5 eV": 4.7}, "plasmonic_quality_−ε1/ε2_at_633_nm": 0.2, "colour_CIELAB": {"L*": 80, "a*": 0, "b*": 3, "C*": 3}, "sunlight_absorbed_by_an_opaque_piece_percent": 37, "daylight_through_a_10_nm_film_percent": 25, "width_of_hyperbolic_range_eV": 0.0, "absorption_of_a_small_sphere_in_water_um2_per_um3": {"400 to 700 nm": 18, "700 to 1350 nm": 6.2}, "mean_interband_ε2_from_800_to_2500_nm": 24}, "structure": {"cell": {"a": 4.093, "c": 15.056}, "sites": [["Mn", "2a", 0, 0, 0], ["Pd", "8g", 0, 0.5, 0.1208], ["Ag", "2b", 0, 0, 0.5], ["Ag", "4e", 0, 0, 0.2503]], "relaxed_in": "r²SCAN", "starting_structure": "a calculated one from the Alexandria database"}, "ground_state": {"method": "r²SCAN", "program": "dft", "energy_above_hull_meV_per_atom": 29, "magnetic_order": "ferromagnetic"}, "notes_on_the_results": {"notes": ["The free electrons' plasma energy is 5.75 eV (5.7 across c and 5.8 along c). The mean ε₁ first rises through zero at 7.18 eV, but with an ε₂ of 2.3 that is too damped to count as a plasmon. With such a loss a zero counts only if its width is under a fifth of its energy, and this one's width is more than that energy. The mean ε has no plasmon up to 24 eV.", "The mean ε₂ of the transitions between bands is already over 1 at 0.3 eV, the lowest energy that is looked at, so no onset is given.", "The absorption of a small sphere of it in water has no strong, clear peak between 0.5 and 5 eV, but rises to 104 μm² per μm³ by 5 eV. The sphere's plasmon needs ε₁ near −3.5 and a small ε₂.", "From 7.14 eV to 7.24 eV, ε₁ is negative for one polarisation and positive for another. But to count as hyperbolic it has to be larger in size than ε₂ in both, and no such range is 0.05 eV wide. Within that stretch it comes nearest at 7.16 eV, where ε is −0.04 + 2.4i across c and 0.04 + 2.2i along c."]}, "run_times": {"this_property": ["r²SCAN single point with independent-particle optics (8 atoms, 800 k-points, 400-point k-mesh for the optics, 139 bands, k·p interpolation between the k-points, spin-polarised): 4.3 min on 4 vCPUs (AMD EPYC)."]}}